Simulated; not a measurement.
{"formula": "Hf8AgZn3", "space_group": "P4/mmm", "property": "relaxed structure and formation energy", "method": {"name": "r²SCAN", "program": "dft", "known_error": "On alloys and other crystals with few anions or none in our tests, it missed measured formation enthalpies by 0.05 eV per atom and volumes by 1.5% on average. Its competing phases and elements may have used any of our builds. Put on one zero, their energies agreed within 0.13 meV per atom in nine of ten, but about one magnetic run in fifty ended in another state."}, "notes": ["A learned potential took the relaxation's first steps, and DFT finished it. No distortion of lower symmetry was looked for, except any that an order of spins or orbitals brings, so the crystal may be unstable against one.", "The values with spin–orbit coupling rest on a further run, with no atom moved. All the others leave it out.", "The hull is built from a list of measured and predicted phases of these elements, in the same method. Most of those were relaxed by a learned potential and then loosely by DFT, which in a few left the potential's cell as it was.", "In our tests the cohesive energies of 22 transition metals missed by 0.4 eV per atom on average, and a compound carries its elements' errors in proportion.", "The states at the Fermi level are averaged over about 0.1 eV.", "A label such as Hf1 counts that element's sites, in the structure's order.", "The formation energy is relative to hcp Hf, fcc Ag and hcp Zn.", "Our list of phases has no other structure of this formula, so none was compared."], "structure": {"cell": {"a": 3.227, "c": 22.759}, "sites": [["Hf", "2g", 0, 0, 0.1755], ["Hf", "2g", 0, 0, 0.3313], ["Hf", "2h", 0.5, 0.5, 0.0858], ["Hf", "2h", 0.5, 0.5, 0.4218], ["Ag", "1a", 0, 0, 0], ["Zn", "1b", 0, 0, 0.5], ["Zn", "2h", 0.5, 0.5, 0.2535]], "relaxed_in": "r²SCAN", "before_relaxation": {"source": "a guess, made by putting other elements into another crystal's structure, and relaxing or resizing it with learned potentials", "space_group": "P4/mmm", "cell": {"a": 3.235, "c": 22.558}, "sites": [["Hf", "2g", 0, 0, 0.1747], ["Hf", "2g", 0, 0, 0.3307], ["Hf", "2h", 0.5, 0.5, 0.0848], ["Hf", "2h", 0.5, 0.5, 0.4219], ["Ag", "1a", 0, 0, 0], ["Zn", "1b", 0, 0, 0.5], ["Zn", "2h", 0.5, 0.5, 0.2525]]}}, "values": {"formation_energy_eV_per_atom": -0.178, "energy_above_hull_meV_per_atom": 0, "cohesive_energy_eV_per_atom": 5.03, "band_gap_eV": 0.0, "states_at_fermi_level_per_eV_per_atom": 0.6, "unenhanced_sommerfeld_coefficient_mJ_per_K2_per_mol_of_atoms": 1.4, "density_g_per_cm3": 12.13, "volume_Å3_per_atom": 19.75, "magnetic_order": "none", "formation_energy_with_spin_orbit_eV_per_atom": -0.179, "band_gap_with_spin_orbit_eV": 0.0, "states_at_fermi_level_with_spin_orbit_per_eV_per_atom": 0.61, "dimensions_of_bonding": 3, "is_polar": false, "nearest_neighbours_Å": {"Hf–Zn": 2.89, "Hf–Ag": 3.0}, "neighbours": {"Hf1, Hf2 and Hf4": "4 Zn at 2.89 Å and 9 Hf at 3.06 to 3.56 Å", "Hf3": "4 Ag at 3.00 Å and 8 Hf (4 at 3.06 and 4 at 3.23 Å) [cuboctahedron]", "Ag": "8 Hf at 3.00 Å and 4 Ag at 3.23 Å [cuboctahedron]", "Zn1 and Zn2": "8 Hf at 2.89 Å and 4 Zn at 3.23 Å"}, "lowest_mixture_of_other_formulas": [{"formula": "Hf2Zn", "space_group": "I4/mmm", "share_of_atoms": 0.75, "formation_energy_eV_per_atom": -0.202, "structure_is_from": "the Materials Project"}, {"formula": "Hf2Ag", "space_group": "I4/mmm", "share_of_atoms": 0.25, "formation_energy_eV_per_atom": -0.105, "structure_is_from": "the Materials Project"}], "energy_above_that_mixture_meV_per_atom": 0}, "notes_on_the_results": {"notes": ["The relaxed crystal is itself among the listed phases, one built by analogy with a form of Zr₈Pd₃Ag.", "No lower state came from starting with parallel or opposed spins."]}, "run_times": {"relaxation_and_ground_state": ["The learned potential PET-MAD, first guess at the structure, which DFT may not use (12 atoms): 16 s on 4 vCPUs (AMD EPYC).", "r²SCAN single point, 11 runs (12 atoms): from 17 s (49 k-points, spin-polarised) to 62 s (128 k-points, spin-polarised, light settings) on 4 vCPUs (Intel Xeon), summing to 6.9 min.", "r²SCAN single point (24 atoms, 64 k-points, spin-polarised, light settings): 23 s on 16 vCPUs (AMD EPYC).", "r²SCAN relaxation (12 atoms, 162 k-points, 5 steps): 9 s on 16 vCPUs (AMD EPYC).", "r²SCAN single point with band energies (12 atoms, 196 k-points, bands at 102 k-points): 28 s on 16 vCPUs (Intel Xeon).", "r²SCAN single point with density of states (12 atoms, 98 k-points, 784-point k-mesh for the density of states): 13 s on 16 vCPUs (Intel Xeon).", "r²SCAN+SOC single point with density of states (12 atoms, 98 k-points, 784-point k-mesh for the density of states): 45 s on 16 vCPUs (AMD EPYC).", "Together these used 60 vCPU-minutes."]}}